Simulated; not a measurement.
{"material": "P4₂/n Ag₄SiO₄(110) on R3m InGaZnO₄(11-20)", "family": "junctions of semiconductors and insulators", "design": {"substrate": "InGaZnO4", "film": "Ag4SiO4", "fit": 1}, "method": "One abrupt interface between two stoichiometric slabs in vacuum, at 0 K, with the film strained to the substrate. Indices are on the axes of each space group's standard setting. Each crystal was relaxed beforehand in r²SCAN+rVV10 in VASP. The learned potential PET-MAD ranked its faces and endings, and with D3 chose the arrangement, and but for magnetic metals and some other magnets set the film's thinning and inner displacements and each slab's far face, which DFT holds as they are. r²SCAN+rVV10 in our DFT code (PAW, 480 eV, dipole correction) relaxed up to 6 Å on each side of the interface, and the same atoms of each slab alone, for up to three pairs of endings. The values are those of the pair with the highest work of separation less the cost of its two cuts, which is the potential's less what the bare slabs gain in DFT. Band edges are those of the unstrained bulk crystals in HSE06, plus any spin–orbit shift from r²SCAN in VASP, lined up by the atoms' potentials in each slab's middle, and followed to the interface along any field there.", "check_against_measurements": {"summary": "The valence offsets were compared with published measurements on 103 pairs, whatever face was measured, and the conduction offsets on 40, many of them derived from measured gaps. They were 0.91 and 0.93 eV off (root mean square). Half of the valence offsets were within 0.38 eV, but 19 missed by over 1 eV, and the worst by 3.9 eV. Sorted afterwards, those with a face that is said to be made neutral by a partly filled plane, or with a warning of a field, did no better than predicting no change, and those with a gap of over 6 eV were about 1.2 eV off. The work and the dipole are unchecked. About a fifth of the library was added after this comparison: most of its magnets, ordered alloys and semimetals, every crystal of over 24 atoms, and those with Pr, Nd or a noble gas.", "properties": {"valence offset": {"bar": "missed, with a mean error in a change of 0.92 eV, against a bar of 0.35 and 1.76 for predicting no change", "least_change_taken_as_resolved": "0.95 eV"}, "conduction offset": {"bar": "missed, with a mean error in a change of 0.70 eV, against a bar of 0.35 and 1.42 for predicting no change", "least_change_taken_as_resolved": "0.95 eV"}}}, "known_limit": "Our DFT code often warns that a k-mesh, which is shifted off Γ, lacks the crystal's symmetry. For 107 bulk crystals with that warning, the HSE06 gaps were within 0.1 eV of VASP's. Its effect on the slabs is untested.", "warnings": ["InGaZnO₄ is a small ordered cell, which stands for a crystal whose mixed atoms are usually disordered. Its gap and band edges may differ from a random one's by a few tenths of an eV.", "Nothing tests how far the two crystals would react in time, or whether this interface could be grown. Other faces, endings or oxygen contents can give very different values."], "caution": "Some of these results are doubtful; see the notes after them.", "substrate": {"formula": "InGaZnO4", "space_group": "R3m", "lattice_lengths_A": [3.31, 3.31, 25.721], "face": "(11-20)", "cells_in_the_ending": 1, "outer_planes_before_relaxing": "InGaZnO₄, InGaZnO₄ at 1.7 Å", "on_the_relaxed_bare_face": "each element's outermost atom lies at a depth of 0.0 Å for O, 0.3 Å for In, 0.3 Å for Ga and 0.4 Å for Zn", "hse06_gap_eV": 2.99, "r2scan_rvv10_gap_without_spin_orbit_coupling_eV": 1.71, "spin_orbit_coupling_included": true, "bare_ionisation_energy_eV": 7.15, "bare_electron_affinity_eV": 4.16}, "film": {"formula": "Ag4SiO4", "space_group": "P4_2/n", "lattice_lengths_A": [7.396, 7.396, 4.676], "face": "(110)", "cells_in_the_ending": 1, "outer_planes_before_relaxing": "Ag₂, Ag₂O₂ at 1.1 Å, O₂ at 1.7 Å, Si₂ at 2.3 Å", "on_the_relaxed_bare_face": "each element's outermost atom lies at a depth of 0.0 Å for Ag, 0.4 Å for O and 1.7 Å for Si", "note": "The lattice lengths are the unstrained crystal's, and the bare levels the strained film's.", "hse06_gap_eV": 1.8, "r2scan_rvv10_gap_without_spin_orbit_coupling_eV": 0.93, "spin_orbit_coupling_included": true, "bare_ionisation_energy_eV": 5.4, "bare_electron_affinity_eV": 3.6}, "fit": "2 cells of Ag₄SiO₄(110) on 2 of InGaZnO₄(11-20), with [001] along [2-201], in 98.3 Å² and 334 atoms; the film is strained by +0.4% and +0.1% in the plane and −0.1% along its normal", "values": {"valence_offset_eV": 0.9, "conduction_offset_eV": -0.29, "work_of_separation_J_per_m2": 1.38, "shortest_distance_across_A": 1.92, "interface_dipole_eV": -0.84, "alignment": "straddling (type I), with the lower conduction edge in Ag₄SiO₄ and the higher valence edge in Ag₄SiO₄"}, "standard_errors": {}, "definitions": {"valence_offset_eV": "The film's valence edge less the substrate's.", "conduction_offset_eV": "The film's conduction edge less the substrate's.", "work_of_separation_J_per_m2": "The energy to part the interface into two relaxed slabs, with the film still strained.", "shortest_distance_across_A": "The shortest distance between an atom of the substrate and one of the film.", "interface_dipole_eV": "How far joining raises the film's levels against the substrate's, from where a common vacuum level puts them."}, "search": ["the learned potential PET-MAD, with D3's dispersion, relaxed 32 placings, and has a work of separation of 1.35 J/m² for this one", "InGaZnO₄ ends, before relaxing and in one cell of its face, in InGaZnO₄, InGaZnO₄ at 1.7 Å", "Ag₄SiO₄ ends, before relaxing and in one cell of its face, in Ag₂, Ag₂O₂ at 1.1 Å, O₂ at 1.7 Å, Si₂ at 2.3 Å"], "other_endings": [], "bonding": "shortest distance across 1.92 Å (O–Ga, the film's atom first); contacts within 1.17 times their covalent radii and 0.7 Å of both atoms' shortest: O–Ga 2.0 per nm² at 1.92–1.93 Å, Ag–O 6.1 per nm² at 2.07–2.35 Å, O–In 2.0 per nm² at 2.08–2.17 Å, Ag–Zn 3.1 per nm² at 2.61–2.91 Å", "structure": {"cell_A": [[-3.822, 8.574, 0.0], [-11.466, 0.0, 0.0], [0.0, 0.0, 56.0]], "symbols": "Zn In Ga O O O O Zn In Ga O O O O Zn In Ga O O O O Zn In Ga O O O O Zn In Ga O O O O Zn In Ga O O O O Zn In Ga O O O O Zn In Ga O O O O Zn In Ga O O O O Zn In Ga O O O O Zn In Ga O O O O Zn In Ga O O O O Zn In Ga O O O O Zn In Ga O O O O Zn In Ga O O O O Zn In Ga O O O O Zn In Ga O O O O Zn In Ga O O O O Zn In Ga O O O O Zn In Ga O O O O Zn In Ga O O O O Zn In Ga O O O O Ag Ag O O Ag Ag O O Si Si O O Ag Ag O O Ag Ag Ag Ag O O Ag Ag O O Si Si O O Ag Ag O O Ag Ag Ag Ag O O Ag Ag O O Si Si O O Ag Ag O O Ag Ag Ag Ag O O Ag Ag O O Si Si O O Ag Ag O O Ag Ag Ag Ag O O Ag Ag O O Si Si O O Ag Ag O O Ag Ag Ag Ag O O Ag Ag O O Si Si O O Ag Ag O O Ag Ag Ag Ag O O Ag Ag O O Si Si O O Ag Ag O O Ag Ag Ag Ag O O Ag Ag O O Si Si O O Ag Ag O O Ag Ag Ag Ag O O Ag Ag O O Si Si O O Ag Ag O O Ag Ag Ag Ag O O Ag Ag O O Si Si O O Ag Ag O O Ag Ag", "substrate_atoms": 154, "positions_from_the_learned_potential_A": [[-11.1, 0.28, 7.07], [-3.8, 3.44, 6.96], [-13.57, 6.02, 6.97], [-3.95, 5.73, 6.84], [-13.36, 7.83, 6.73], [-13.31, 4.18, 6.7], [-11.15, 2.14, 6.81], [-6.64, 8.57, 8.35], [-12.4, 3.05, 8.37], [-10.54, 6.09, 8.45], [-12.43, 6.1, 8.52], [-10.44, 8.07, 8.34], [-4.85, 4.14, 8.69], [-2.82, 2.0, 8.37], [-15.27, 8.55, 10.12], [-3.82, 2.96, 10.13], [-13.38, 6.05, 10.13], [-3.82, 6.18, 10.11], [-13.33, 8.07, 10.07], [-1.95, 4.1, 10.1], [-11.49, 1.94, 10.1], [-2.87, 0.01, 11.76], [-12.42, 3.03, 11.76], [-10.51, 6.06, 11.76], [-12.42, 6.07, 11.76], [-10.51, 8.02, 11.76], [-4.78, 4.11, 11.76], [-2.87, 1.97, 11.76], [-11.47, 0.01, 13.41], [-3.82, 3.03, 13.41], [-13.38, 6.06, 13.41], [-3.82, 6.07, 13.41], [-13.38, 8.02, 13.41], [-1.91, 4.11, 13.41], [-11.47, 1.97, 13.41], [-2.87, 0.01, 15.07], [-12.42, 3.03, 15.07], [-10.51, 6.06, 15.07], [-12.42, 6.07, 15.07], [-10.51, 8.02, 15.07], [-4.78, 4.11, 15.07], [-2.87, 1.97, 15.07], [-11.47, 0.01, 16.72], [-3.82, 3.03, 16.72], [-13.38, 6.06, 16.72], [-3.82, 6.07, 16.72], [-13.38, 8.02, 16.72], [-1.91, 4.11, 16.72], [-11.47, 1.97, 16.72], [-2.87, 0.01, 18.38], [-12.42, 3.03, 18.38], [-10.51, 6.06, 18.38], [-12.42, 6.07, 18.38], [-10.51, 8.02, 18.38], [-4.78, 4.11, 18.38], [-2.87, 1.97, 18.38], [-11.43, 0.09, 19.93], [-3.81, 3.08, 20.04], [-13.36, 6.03, 20.05], [-3.8, 6.0, 20.01], [-13.39, 8.0, 20.0], [-1.89, 4.09, 20.04], [-11.44, 2.04, 20.05], [-2.84, 0.01, 21.63], [-12.43, 3.12, 21.77], [-10.48, 6.06, 21.7], [-12.4, 5.98, 21.71], [-10.51, 8.03, 21.53], [-4.76, 4.12, 21.77], [-2.85, 1.99, 21.7], [-15.11, 8.52, 22.93], [-3.86, 2.93, 23.34], [-13.43, 6.09, 23.37], [-3.83, 6.36, 23.24], [-13.24, 8.05, 23.13], [-2.05, 4.15, 23.42], [-11.47, 1.85, 23.23], [-5.37, 0.28, 7.07], [-9.53, 3.44, 6.96], [-7.84, 6.02, 6.97], [-9.68, 5.73, 6.84], [-7.63, 7.83, 6.73], [-7.58, 4.18, 6.7], [-5.42, 2.14, 6.81], [-12.37, 8.57, 8.35], [-6.66, 3.05, 8.37], [-4.81, 6.09, 8.45], [-6.7, 6.1, 8.52], [-4.71, 8.07, 8.34], [-10.59, 4.14, 8.69], [-8.55, 2.0, 8.37], [-9.53, 8.55, 10.12], [-9.55, 2.96, 10.13], [-7.65, 6.05, 10.13], [-9.55, 6.18, 10.11], [-7.6, 8.07, 10.07], [-7.68, 4.1, 10.1], [-5.75, 1.94, 10.1], [-8.6, 0.01, 11.76], [-6.69, 3.03, 11.76], [-4.78, 6.06, 11.76], [-6.69, 6.07, 11.76], [-4.78, 8.02, 11.76], [-10.51, 4.11, 11.76], [-8.6, 1.97, 11.76], [-5.73, 0.01, 13.41], [-9.55, 3.03, 13.41], [-7.64, 6.06, 13.41], [-9.55, 6.07, 13.41], [-7.64, 8.02, 13.41], [-7.64, 4.11, 13.41], [-5.73, 1.97, 13.41], [-8.6, 0.01, 15.07], [-6.69, 3.03, 15.07], [-4.78, 6.06, 15.07], [-6.69, 6.07, 15.07], [-4.78, 8.02, 15.07], [-10.51, 4.11, 15.07], [-8.6, 1.97, 15.07], [-5.73, 0.01, 16.72], [-9.55, 3.03, 16.72], [-7.64, 6.06, 16.72], [-9.55, 6.07, 16.72], [-7.64, 8.02, 16.72], [-7.64, 4.11, 16.72], [-5.73, 1.97, 16.72], [-8.6, 0.01, 18.38], [-6.69, 3.03, 18.38], [-4.78, 6.06, 18.38], [-6.69, 6.07, 18.38], [-4.78, 8.02, 18.38], [-10.51, 4.11, 18.38], [-8.6, 1.97, 18.38], [-5.7, 0.07, 19.94], [-9.55, 3.11, 20.04], [-7.64, 6.04, 20.05], [-9.55, 6.0, 20.02], [-7.66, 8.02, 20.02], [-7.62, 4.1, 20.04], [-5.71, 2.02, 20.04], [-8.51, 0.06, 21.52], [-6.69, 3.09, 21.75], [-4.77, 6.07, 21.65], [-6.67, 6.04, 21.69], [-4.81, 8.04, 21.47], [-10.49, 4.12, 21.81], [-8.59, 2.01, 21.67], [-9.27, 8.5, 22.97], [-9.55, 2.95, 23.33], [-7.54, 6.11, 23.42], [-9.41, 6.38, 23.21], [-7.39, 8.08, 23.39], [-7.7, 4.12, 23.4], [-5.69, 1.84, 23.19], [-14.17, 8.13, 49.3], [-6.68, 4.26, 49.3], [-3.69, 1.87, 48.88], [-10.12, 3.39, 48.86], [-1.73, 1.41, 48.47], [-9.14, 5.17, 48.46], [-11.17, 1.12, 48.05], [-6.1, 2.58, 48.07], [-4.55, 2.36, 47.58], [-10.32, 2.42, 47.56], [-5.76, 8.0, 47.0], [-8.83, 2.04, 47.01], [-1.79, 3.45, 46.36], [-7.65, 3.75, 46.36], [-11.15, 3.08, 46.3], [-6.51, 5.57, 46.33], [-2.48, 0.49, 45.26], [-8.39, 0.93, 45.28], [-5.6, 2.13, 44.6], [-11.17, 1.75, 44.58], [-10.27, 3.96, 43.57], [-3.45, 1.34, 43.55], [-8.2, 3.53, 43.46], [-2.34, 3.14, 43.45], [-6.17, 3.19, 42.85], [-10.77, 0.57, 42.88], [-11.17, 4.56, 42.33], [-3.54, 0.27, 42.31], [-8.54, 1.64, 41.79], [-5.85, 8.54, 41.77], [-8.42, 5.59, 41.19], [-0.9, 1.69, 41.2], [-6.34, 5.16, 41.07], [-11.26, 3.49, 41.1], [-9.13, 2.7, 40.05], [-5.47, 7.37, 40.06], [-14.2, 8.56, 39.37], [-6.39, 3.9, 39.36], [-3.59, 1.82, 38.34], [-10.14, 3.48, 38.32], [-1.51, 1.38, 38.23], [-9.03, 5.29, 38.22], [-10.94, 1.05, 37.62], [-5.99, 2.72, 37.65], [-4.48, 2.42, 37.11], [-10.23, 2.42, 37.08], [-5.68, 8.07, 36.56], [-8.72, 2.11, 36.54], [-1.73, 3.45, 35.96], [-7.58, 3.83, 35.98], [-11.12, 3.02, 35.85], [-6.49, 5.64, 35.87], [-2.44, 0.56, 34.82], [-8.33, 0.93, 34.84], [-5.6, 2.13, 34.15], [-11.17, 1.75, 34.13], [-10.27, 3.96, 33.12], [-3.45, 1.34, 33.1], [-8.2, 3.53, 33.01], [-2.34, 3.14, 33.0], [-6.17, 3.19, 32.4], [-10.77, 0.57, 32.43], [-11.17, 4.56, 31.88], [-3.54, 0.27, 31.86], [-8.54, 1.64, 31.34], [-5.85, 8.54, 31.32], [-8.42, 5.59, 30.74], [-0.9, 1.69, 30.75], [-6.34, 5.16, 30.62], [-11.26, 3.49, 30.65], [-8.94, 2.67, 29.61], [-5.54, 7.32, 29.53], [-10.5, 0.2, 28.95], [-6.21, 3.91, 28.81], [-3.25, 1.85, 27.96], [-9.34, 3.61, 27.85], [-1.19, 1.65, 27.65], [-9.15, 5.77, 28.02], [-10.66, 1.42, 27.06], [-5.58, 2.73, 27.1], [-3.98, 2.73, 26.76], [-9.57, 2.56, 26.64], [-5.52, 8.21, 26.22], [-8.16, 1.82, 26.29], [-12.54, 3.52, 25.44], [-6.64, 3.34, 25.21], [-10.06, 3.37, 25.3], [-6.69, 5.99, 25.16], [-1.8, 0.92, 24.4], [-8.51, 0.55, 24.66], [-12.25, 3.84, 49.3], [-8.59, 8.55, 49.3], [-5.61, 6.16, 48.88], [-12.03, 7.68, 48.86], [-3.64, 5.69, 48.47], [-7.23, 0.88, 48.46], [-13.09, 5.41, 48.05], [-8.01, 6.87, 48.07], [-6.46, 6.64, 47.58], [-12.23, 6.71, 47.56], [-3.85, 3.72, 47.0], [-10.74, 6.33, 47.01], [-3.7, 7.74, 46.36], [-9.56, 8.04, 46.36], [-13.06, 7.36, 46.3], [-4.6, 1.29, 46.33], [-4.39, 4.78, 45.26], [-10.3, 5.22, 45.28], [-7.51, 6.42, 44.6], [-13.08, 6.04, 44.58], [-12.19, 8.25, 43.57], [-5.36, 5.63, 43.55], [-10.11, 7.81, 43.46], [-4.26, 7.43, 43.45], [-8.08, 7.48, 42.85], [-12.68, 4.86, 42.88], [-9.25, 0.27, 42.33], [-5.46, 4.56, 42.31], [-10.45, 5.93, 41.79], [-3.94, 4.26, 41.77], [-6.51, 1.3, 41.19], [-2.81, 5.97, 41.2], [-4.43, 0.88, 41.07], [-13.17, 7.78, 41.1], [-11.04, 6.99, 40.05], [-3.56, 3.08, 40.06], [-12.29, 4.28, 39.37], [-8.3, 8.18, 39.36], [-5.5, 6.1, 38.34], [-12.05, 7.77, 38.32], [-3.42, 5.67, 38.23], [-7.12, 1.0, 38.22], [-12.86, 5.33, 37.62], [-7.9, 7.0, 37.65], [-6.39, 6.7, 37.11], [-12.14, 6.7, 37.08], [-3.76, 3.78, 36.56], [-10.63, 6.4, 36.54], [-3.64, 7.73, 35.96], [-9.5, 8.12, 35.98], [-13.03, 7.31, 35.85], [-4.58, 1.35, 35.87], [-4.35, 4.85, 34.82], [-10.24, 5.22, 34.84], [-7.51, 6.42, 34.15], [-13.08, 6.04, 34.13], [-12.19, 8.25, 33.12], [-5.36, 5.63, 33.1], [-10.11, 7.81, 33.01], [-4.26, 7.43, 33.0], [-8.08, 7.48, 32.4], [-12.68, 4.86, 32.43], [-9.25, 0.27, 31.88], [-5.46, 4.56, 31.86], [-10.45, 5.93, 31.34], [-3.94, 4.26, 31.32], [-6.51, 1.3, 30.74], [-2.81, 5.97, 30.75], [-4.43, 0.88, 30.62], [-13.17, 7.78, 30.65], [-11.23, 7.03, 29.53], [-3.39, 3.09, 29.68], [-11.97, 4.29, 28.79], [-8.25, 8.36, 28.81], [-5.74, 6.09, 27.74], [-12.84, 7.25, 27.82], [-3.36, 6.01, 28.01], [-7.05, 0.79, 27.98], [-11.63, 5.11, 26.87], [-7.98, 7.38, 26.97], [-6.46, 6.93, 26.51], [-12.14, 6.6, 26.49], [-3.3, 4.19, 26.66], [-10.9, 7.56, 26.02], [-14.87, 7.86, 25.79], [-5.39, 0.36, 25.57], [-13.23, 6.43, 25.26], [-3.77, 1.99, 25.3], [-4.44, 5.22, 25.07], [-9.68, 5.64, 25.33]], "relaxed_positions_A": [[-11.1, 0.28, 7.07], [-3.8, 3.44, 6.96], [-13.57, 6.02, 6.97], [-3.95, 5.73, 6.84], [-13.36, 7.83, 6.73], [-13.31, 4.18, 6.7], [-11.15, 2.14, 6.81], [-6.64, 8.57, 8.35], [-12.4, 3.05, 8.37], [-10.54, 6.09, 8.45], [-12.43, 6.1, 8.52], [-10.44, 8.07, 8.34], [-4.85, 4.14, 8.69], [-2.82, 2.0, 8.37], [-15.27, 8.55, 10.12], [-3.82, 2.96, 10.13], [-13.38, 6.05, 10.13], [-3.82, 6.18, 10.11], [-13.33, 8.07, 10.07], [-1.95, 4.1, 10.1], [-11.49, 1.94, 10.1], [-2.87, 0.01, 11.76], [-12.42, 3.03, 11.76], [-10.51, 6.06, 11.76], [-12.42, 6.07, 11.76], [-10.51, 8.02, 11.76], [-4.78, 4.11, 11.76], [-2.87, 1.97, 11.76], [-11.47, 0.01, 13.41], [-3.82, 3.03, 13.41], [-13.38, 6.06, 13.41], [-3.82, 6.07, 13.41], [-13.38, 8.02, 13.41], [-1.91, 4.11, 13.41], [-11.47, 1.97, 13.41], [-2.87, 0.01, 15.07], [-12.42, 3.03, 15.07], [-10.51, 6.06, 15.07], [-12.42, 6.07, 15.07], [-10.51, 8.02, 15.07], [-4.78, 4.11, 15.07], [-2.87, 1.97, 15.07], [-11.47, 0.01, 16.72], [-3.82, 3.03, 16.72], [-13.38, 6.06, 16.72], [-3.82, 6.07, 16.72], [-13.38, 8.02, 16.72], [-1.91, 4.11, 16.72], [-11.47, 1.97, 16.72], [-2.87, 0.01, 18.38], [-12.42, 3.03, 18.38], [-10.51, 6.06, 18.38], [-12.42, 6.07, 18.38], [-10.51, 8.02, 18.38], [-4.78, 4.11, 18.38], [-2.87, 1.97, 18.38], [-11.43, 0.11, 19.93], [-3.82, 3.08, 20.04], [-13.37, 6.04, 20.05], [-3.81, 6.0, 20.01], [-13.39, 8.0, 20.0], [-1.89, 4.09, 20.04], [-11.44, 2.05, 20.05], [-2.83, 0.03, 21.63], [-12.43, 3.12, 21.77], [-10.48, 6.07, 21.7], [-12.4, 5.99, 21.71], [-10.5, 8.03, 21.51], [-4.75, 4.12, 21.78], [-2.85, 2.0, 21.7], [-15.09, 8.51, 22.94], [-3.85, 2.92, 23.35], [-13.41, 6.09, 23.37], [-3.82, 6.38, 23.24], [-13.22, 8.05, 23.13], [-2.04, 4.14, 23.41], [-11.46, 1.85, 23.21], [-5.37, 0.28, 7.07], [-9.53, 3.44, 6.96], [-7.84, 6.02, 6.97], [-9.68, 5.73, 6.84], [-7.63, 7.83, 6.73], [-7.58, 4.18, 6.7], [-5.42, 2.14, 6.81], [-12.37, 8.57, 8.35], [-6.66, 3.05, 8.37], [-4.81, 6.09, 8.45], [-6.7, 6.1, 8.52], [-4.71, 8.07, 8.34], [-10.59, 4.14, 8.69], [-8.55, 2.0, 8.37], [-9.53, 8.55, 10.12], [-9.55, 2.96, 10.13], [-7.65, 6.05, 10.13], [-9.55, 6.18, 10.11], [-7.6, 8.07, 10.07], [-7.68, 4.1, 10.1], [-5.75, 1.94, 10.1], [-8.6, 0.01, 11.76], [-6.69, 3.03, 11.76], [-4.78, 6.06, 11.76], [-6.69, 6.07, 11.76], [-4.78, 8.02, 11.76], [-10.51, 4.11, 11.76], [-8.6, 1.97, 11.76], [-5.73, 0.01, 13.41], [-9.55, 3.03, 13.41], [-7.64, 6.06, 13.41], [-9.55, 6.07, 13.41], [-7.64, 8.02, 13.41], [-7.64, 4.11, 13.41], [-5.73, 1.97, 13.41], [-8.6, 0.01, 15.07], [-6.69, 3.03, 15.07], [-4.78, 6.06, 15.07], [-6.69, 6.07, 15.07], [-4.78, 8.02, 15.07], [-10.51, 4.11, 15.07], [-8.6, 1.97, 15.07], [-5.73, 0.01, 16.72], [-9.55, 3.03, 16.72], [-7.64, 6.06, 16.72], [-9.55, 6.07, 16.72], [-7.64, 8.02, 16.72], [-7.64, 4.11, 16.72], [-5.73, 1.97, 16.72], [-8.6, 0.01, 18.38], [-6.69, 3.03, 18.38], [-4.78, 6.06, 18.38], [-6.69, 6.07, 18.38], [-4.78, 8.02, 18.38], [-10.51, 4.11, 18.38], [-8.6, 1.97, 18.38], [-5.69, 0.09, 19.93], [-9.55, 3.11, 20.04], [-7.64, 6.04, 20.05], [-9.55, 5.99, 20.02], [-7.65, 8.01, 20.02], [-7.62, 4.1, 20.04], [-5.71, 2.03, 20.04], [-8.5, 0.08, 21.5], [-6.69, 3.1, 21.76], [-4.77, 6.07, 21.66], [-6.66, 6.04, 21.69], [-4.79, 8.04, 21.47], [-10.49, 4.12, 21.81], [-8.59, 2.01, 21.67], [-9.28, 8.52, 22.94], [-9.56, 2.95, 23.33], [-7.54, 6.13, 23.42], [-9.43, 6.4, 23.22], [-7.4, 8.08, 23.37], [-7.72, 4.14, 23.38], [-5.69, 1.85, 23.19], [-14.17, 8.1, 49.28], [-6.68, 4.24, 49.29], [-3.7, 1.85, 48.87], [-10.13, 3.37, 48.85], [-1.73, 1.38, 48.46], [-9.14, 5.14, 48.45], [-11.18, 1.09, 48.04], [-6.1, 2.55, 48.06], [-4.56, 2.33, 47.57], [-10.33, 2.4, 47.55], [-5.77, 7.98, 46.99], [-8.84, 2.02, 46.99], [-1.8, 3.42, 46.35], [-7.65, 3.73, 46.35], [-11.16, 3.05, 46.28], [-6.52, 5.55, 46.31], [-2.49, 0.47, 45.25], [-8.4, 0.9, 45.27], [-5.6, 2.11, 44.59], [-11.17, 1.73, 44.57], [-10.28, 3.94, 43.56], [-3.46, 1.31, 43.54], [-8.21, 3.5, 43.44], [-2.35, 3.12, 43.44], [-6.17, 3.17, 42.84], [-10.77, 0.55, 42.86], [-11.17, 4.54, 42.32], [-3.55, 0.25, 42.3], [-8.55, 1.62, 41.77], [-5.86, 8.52, 41.76], [-8.42, 5.56, 41.17], [-0.9, 1.66, 41.19], [-6.35, 5.14, 41.06], [-11.27, 3.47, 41.08], [-9.14, 2.68, 40.03], [-5.47, 7.34, 40.05], [-14.2, 8.54, 39.36], [-6.39, 3.87, 39.35], [-3.59, 1.79, 38.33], [-10.14, 3.46, 38.31], [-1.52, 1.36, 38.22], [-9.04, 5.26, 38.21], [-10.95, 1.02, 37.61], [-6.0, 2.69, 37.64], [-4.48, 2.39, 37.1], [-10.24, 2.39, 37.07], [-5.68, 8.05, 36.55], [-8.72, 2.09, 36.53], [-1.73, 3.42, 35.95], [-7.59, 3.8, 35.96], [-11.12, 3.0, 35.84], [-6.49, 5.61, 35.86], [-2.45, 0.53, 34.81], [-8.34, 0.91, 34.82], [-5.6, 2.11, 34.14], [-11.17, 1.73, 34.12], [-10.28, 3.94, 33.11], [-3.46, 1.31, 33.09], [-8.21, 3.5, 32.99], [-2.35, 3.12, 32.99], [-6.17, 3.17, 32.39], [-10.77, 0.55, 32.41], [-11.17, 4.54, 31.87], [-3.55, 0.25, 31.85], [-8.55, 1.62, 31.32], [-5.86, 8.52, 31.31], [-8.42, 5.56, 30.72], [-0.9, 1.66, 30.74], [-6.35, 5.14, 30.61], [-11.27, 3.47, 30.63], [-8.89, 2.67, 29.6], [-5.56, 7.29, 29.53], [-10.48, 0.18, 28.94], [-6.22, 3.85, 28.8], [-3.24, 1.83, 27.95], [-9.27, 3.63, 27.83], [-1.17, 1.65, 27.66], [-9.22, 5.81, 28.01], [-10.64, 1.43, 27.08], [-5.55, 2.71, 27.08], [-3.95, 2.7, 26.74], [-9.55, 2.58, 26.63], [-5.51, 8.18, 26.26], [-8.15, 1.83, 26.26], [-12.54, 3.51, 25.45], [-6.63, 3.36, 25.2], [-10.08, 3.37, 25.3], [-6.7, 6.0, 25.15], [-1.76, 0.89, 24.44], [-8.5, 0.53, 24.68], [-12.26, 3.82, 49.28], [-8.59, 8.52, 49.29], [-5.61, 6.13, 48.87], [-12.04, 7.66, 48.85], [-3.64, 5.67, 48.46], [-7.23, 0.85, 48.45], [-13.09, 5.38, 48.04], [-8.01, 6.84, 48.06], [-6.47, 6.62, 47.57], [-12.24, 6.68, 47.55], [-3.86, 3.69, 46.99], [-10.75, 6.31, 46.99], [-3.71, 7.71, 46.35], [-9.56, 8.01, 46.35], [-13.07, 7.34, 46.28], [-4.61, 1.26, 46.31], [-4.4, 4.76, 45.25], [-10.31, 5.19, 45.27], [-7.51, 6.39, 44.59], [-13.08, 6.01, 44.57], [-12.19, 8.22, 43.56], [-5.37, 5.6, 43.54], [-10.12, 7.79, 43.44], [-4.26, 7.4, 43.44], [-8.08, 7.45, 42.84], [-12.68, 4.84, 42.86], [-9.26, 0.25, 42.32], [-5.46, 4.54, 42.3], [-10.46, 5.9, 41.77], [-3.94, 4.23, 41.76], [-6.51, 1.28, 41.17], [-2.81, 5.95, 41.19], [-4.44, 0.85, 41.06], [-13.18, 7.76, 41.08], [-11.05, 6.96, 40.03], [-3.56, 3.05, 40.05], [-12.29, 4.25, 39.36], [-8.31, 8.16, 39.35], [-5.5, 6.08, 38.33], [-12.06, 7.74, 38.31], [-3.43, 5.64, 38.22], [-7.13, 0.97, 38.21], [-12.86, 5.31, 37.61], [-7.91, 6.98, 37.64], [-6.39, 6.68, 37.1], [-12.15, 6.68, 37.07], [-3.77, 3.76, 36.55], [-10.63, 6.38, 36.53], [-3.65, 7.71, 35.95], [-9.5, 8.09, 35.96], [-13.04, 7.28, 35.84], [-4.58, 1.32, 35.86], [-4.36, 4.82, 34.81], [-10.25, 5.2, 34.82], [-7.51, 6.39, 34.14], [-13.08, 6.01, 34.12], [-12.19, 8.22, 33.11], [-5.37, 5.6, 33.09], [-10.12, 7.79, 32.99], [-4.26, 7.4, 32.99], [-8.08, 7.45, 32.39], [-12.68, 4.84, 32.41], [-9.26, 0.25, 31.87], [-5.46, 4.54, 31.85], [-10.46, 5.9, 31.32], [-3.94, 4.23, 31.31], [-6.51, 1.28, 30.72], [-2.81, 5.95, 30.74], [-4.44, 0.85, 30.61], [-13.18, 7.76, 30.63], [-11.23, 7.1, 29.53], [-3.38, 3.09, 29.65], [-11.86, 4.28, 28.77], [-8.26, 8.37, 28.79], [-5.83, 6.04, 27.74], [-13.05, 7.08, 27.86], [-3.54, 5.98, 27.99], [-7.02, 0.86, 27.97], [-11.58, 5.12, 26.88], [-8.01, 7.39, 26.95], [-6.49, 6.92, 26.51], [-12.19, 6.59, 26.56], [-3.26, 4.16, 26.63], [-10.97, 7.65, 26.3], [-14.84, 7.93, 25.77], [-5.41, 0.31, 25.53], [-13.15, 6.44, 25.23], [-3.75, 1.95, 25.29], [-4.43, 5.24, 25.09], [-9.76, 5.68, 25.3]], "largest_force_eV_per_A": 0.036}, "notes_on_the_results": {"warnings": ["The joined cell has rearranged, moving an atom of O in Ag₄SiO₄ by 1.3 Å, and another search could end elsewhere.", "The calculated cell of Ag₄SiO₄ differs in shape from its measured one by over 5%, so the fit and the strains may not be the real crystal's."]}, "run_times": ["structure search with the learned potential PET-MAD and D3 (334 atoms): 1,580 s on 16 vCPUs (AMD EPYC).", "r²SCAN+rVV10 potentials and edges of a bulk crystal in our DFT code, 2 runs (7 to 18 atoms): 7 to 8 s each on 16 vCPUs (AMD EPYC).", "HSE06 band edges of a bulk crystal in our DFT code, 2 runs (7 to 18 atoms): 10 s each on 16 vCPUs (AMD EPYC).", "r²SCAN+rVV10 relaxation of a slab in our DFT code, 3 runs (154 to 334 atoms): 135 to 1,897 s each on 16 vCPUs (AMD EPYC).", "r²SCAN+rVV10 single point of a slab in our DFT code (334 atoms): 593 s on 60 vCPUs (Intel Xeon).", "r²SCAN+rVV10 single point of a slab in our DFT code, 2 runs (154 to 180 atoms): 139 to 218 s each on 16 vCPUs (AMD EPYC)."]}